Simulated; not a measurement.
{"formula": "C14H8MnN8", "space_group": "C2/c", "property": "electric field gradients and quadrupole couplings", "method": {"name": "r²SCAN+rVV10", "program": "dft", "known_error": "In our tests on 74 crystals, none a known magnet or with a U, 83 quadrupole couplings lay typically 10% from the measured ones, but small ones can be far off, and in four salts with nearly degenerate d orbitals Fe's Mössbauer splittings were mostly 1.6 to 3 times too large."}, "notes": ["The gradients are for atoms at rest. Vzz is the tensor's principal value of largest size. A coupling is the size of eQVzz/h, for the isotope's tabulated quadrupole moment Q (Stone, IAEA, INDC(NDS)-0833, 2021). A site's number counts its element's sites in the structure's order.", "The gradients are those of the magnetic state, whose order, uneven filling of the orbitals or slight distortion can give a site a gradient or an asymmetry that the structure's symmetry forbids. Where it makes a site's atoms differ, the largest is given. An NQR line leaves out the hyperfine field of that order, which would split it.", "Our tests had no ²H, and no ¹⁴N in a molecule. Where water or a CH₃, NH₃ or NH₄ group turns, a measured coupling is an average, and can be far smaller.", "The remaining notes are on the crystal's structure and ground state.", "Without a U, the gap in r²SCAN+rVV10 of a compound with moments on an open d shell can be several times too narrow.", "r²SCAN+rVV10 can choose the wrong magnetic order, or give one to a crystal that really has none."], "caution": "Some of these results are doubtful; see the notes after them.", "values": {"sites": {"Mn": {"Vzz_1e21_V_per_m2": 1.9, "asymmetry": 0.19, "Vzz_axis": "at 77° to its shortest bond (to N)", "isotope": "55Mn", "quadrupole_coupling_size_MHz": 15.2, "highest_NQR_line_MHz": 4.51}, "C1": {"Vzz_1e21_V_per_m2": 3.08, "asymmetry": 0.06}, "C2": {"Vzz_1e21_V_per_m2": 2.42, "asymmetry": 0.75}, "C3": {"Vzz_1e21_V_per_m2": 3.72, "asymmetry": 0.1}, "C4": {"Vzz_1e21_V_per_m2": 3.27, "asymmetry": 0.76}, "C5": {"Vzz_1e21_V_per_m2": 3.0, "asymmetry": 0.12}, "C6": {"Vzz_1e21_V_per_m2": -2.69, "asymmetry": 0.13}, "C7": {"Vzz_1e21_V_per_m2": -2.66, "asymmetry": 0.19}, "N1": {"Vzz_1e21_V_per_m2": 7.99, "asymmetry": 0.37, "isotope": "14N", "quadrupole_coupling_size_MHz": 3.95, "highest_NQR_line_MHz": 3.33}, "N2": {"Vzz_1e21_V_per_m2": -7.96, "asymmetry": 0.16, "isotope": "14N", "quadrupole_coupling_size_MHz": 3.93, "highest_NQR_line_MHz": 3.11}, "N3": {"Vzz_1e21_V_per_m2": -3.08, "asymmetry": 0.67, "isotope": "14N", "quadrupole_coupling_size_MHz": 1.52, "highest_NQR_line_MHz": 1.39}, "N4": {"Vzz_1e21_V_per_m2": -2.73, "asymmetry": 0.86, "isotope": "14N", "quadrupole_coupling_size_MHz": 1.35, "highest_NQR_line_MHz": 1.3}, "H1": {"Vzz_1e21_V_per_m2": 2.89, "asymmetry": 0.06, "isotope": "2H", "quadrupole_coupling_size_MHz": 0.199, "highest_NQR_line_MHz": 0.153}, "H2": {"Vzz_1e21_V_per_m2": 2.91, "asymmetry": 0.05, "isotope": "2H", "quadrupole_coupling_size_MHz": 0.201, "highest_NQR_line_MHz": 0.153}, "H3": {"Vzz_1e21_V_per_m2": 2.78, "asymmetry": 0.07, "isotope": "2H", "quadrupole_coupling_size_MHz": 0.192, "highest_NQR_line_MHz": 0.148}, "H4": {"Vzz_1e21_V_per_m2": 2.92, "asymmetry": 0.07, "isotope": "2H", "quadrupole_coupling_size_MHz": 0.202, "highest_NQR_line_MHz": 0.155}}}, "structure": {"cell": {"a": 6.651, "b": 17.152, "c": 12.36, "beta": 89}, "sites": [["Mn", "4e", 0, 0.1266, 0.25], ["C", "8f", 0.0578, 0.2069, 0.6036], ["C", "8f", 0.0935, 0.303, 0.2814], ["C", "8f", 0.1347, 0.134, 0.6286], ["C", "8f", 0.1624, 0.2721, 0.6377], ["C", "8f", 0.1906, 0.3712, 0.3124], ["C", "8f", 0.2471, 0.5001, 0.1038], ["C", "8f", 0.2329, 0.4125, 0.965], ["N", "8f", 0.1636, 0.4439, 0.0526], ["N", "8f", 0.1668, 0.2325, 0.3077], ["N", "8f", 0.2173, 0.1215, 0.1132], ["N", "8f", 0.1897, 0.0498, 0.3415], ["H", "8f", 0.0791, 0.2137, 0.9415], ["H", "8f", 0.0598, 0.0811, 0.6038], ["H", "8f", 0.1091, 0.3305, 0.6209], ["H", "8f", 0.1317, 0.4278, 0.2916]], "relaxed_in": "r²SCAN+rVV10", "starting_structure": "a measured one from the Crystallography Open Database"}, "ground_state": {"method": "r²SCAN+rVV10", "program": "dft", "energy_above_hull_meV_per_atom": 252, "magnetic_order": "antiferromagnetic"}, "notes_on_the_results": {"notes": ["By Löwdin's projections, Mn's d orbitals hold 5.20 electrons, and dxy + dx²−y² − (dxz + dyz)/2 − dz² is +0.03, with z along the axis of Vzz. These counts move charge from anions to cations, so they compare only between sites with like neighbours, and to about 0.03 electron. A positive imbalance makes Vzz more positive, but uneven p orbitals, which aren't counted, often outweigh it.", "Where the asymmetry is near 1, Vzz's sign and axis say little.", "The remaining notes are on the crystal's structure and ground state.", "The crystal's relaxation moved far from the starting structure.", "Its volume ends 7% smaller than in the measured structure from which it began. The calculation leaves out thermal and zero-point expansion."]}, "run_times": {"this_property": ["r²SCAN+rVV10 single point with electric field gradients (62 atoms, 72 k-points, spin-polarised): 2.6 min on 16 vCPUs (AMD EPYC).", "r²SCAN+rVV10 single point (62 atoms, 72 k-points, spin-polarised): 2.7 min on 16 vCPUs (AMD EPYC).", "Together these used 85 vCPU-minutes."]}}